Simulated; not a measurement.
{"formula": "PtZn2", "space_group": "Pnma", "property": "relaxed structure and formation energy", "method": {"name": "r²SCAN", "program": "our DFT code", "known_error": "On alloys and other crystals with few anions or none in our tests, it missed measured formation enthalpies by 0.05 eV per atom and volumes by 1.5% on average. Its competing phases and elements may have used any of our builds. Put on one zero, their energies agreed within 0.13 meV per atom in nine of ten, but about one magnetic run in fifty ended in another state."}, "notes": ["A learned potential took the relaxation's first steps, and DFT finished it. No distortion of lower symmetry was looked for, except any that an order of spins or orbitals brings, so the crystal may be unstable against one.", "The values with spin–orbit coupling rest on a further run, with no atom moved. All the others leave it out. In our tests on six compounds, our DFT code and VASP differed by 0.01 eV per atom on average in the coupling's effect on the formation energy.", "The hull is built from a list of measured and predicted phases of these elements, in the same method. Most of those were relaxed by a learned potential and then loosely by DFT, which in a few left the potential's cell as it was.", "In our tests the cohesive energies of 22 transition metals missed by 0.4 eV per atom on average, and a compound carries its elements' errors in proportion.", "The states at the Fermi level are averaged over about 0.1 eV.", "A label such as Zn1 counts that element's sites, in the structure's order.", "The formation energy is relative to fcc Pt and hcp Zn."], "structure": {"cell": {"a": 4.958, "b": 4.257, "c": 8.067}, "sites": [["Pt", "4c", 0.173, 0.25, 0.1463], ["Zn", "4c", 0.1304, 0.25, 0.8159], ["Zn", "4c", 0.1634, 0.25, 0.4761]], "relaxed_in": "r²SCAN", "before_relaxation": {"source": "a calculated one from the Open Quantum Materials Database", "space_group": "Pnma", "cell": {"a": 5.025, "b": 4.273, "c": 8.147}, "sites": [["Pt", "4c", 0.1728, 0.25, 0.144], ["Zn", "4c", 0.1274, 0.25, 0.8121], ["Zn", "4c", 0.1628, 0.25, 0.4729]]}}, "values": {"formation_energy_eV_per_atom": -0.499, "energy_above_hull_meV_per_atom": 13, "cohesive_energy_eV_per_atom": 3.37, "band_gap_eV": 0.0, "states_at_fermi_level_per_eV_per_atom": 0.22, "unenhanced_sommerfeld_coefficient_mJ_per_K2_per_mol_of_atoms": 0.52, "density_g_per_cm3": 12.71, "volume_Å3_per_atom": 14.19, "magnetic_order": "none", "formation_energy_with_spin_orbit_eV_per_atom": -0.475, "band_gap_with_spin_orbit_eV": 0.0, "states_at_fermi_level_with_spin_orbit_per_eV_per_atom": 0.23, "dimensions_of_bonding": 3, "is_polar": false, "nearest_neighbours_Å": {"Pt–Zn": 2.62}, "neighbours": {"Pt": "10 Zn at 2.62 to 2.71 Å and 2 Pt at 2.99 Å [anticuboctahedron]", "Zn1": "5 Pt (2 at 2.62, 1 at 2.67 and 2 at 2.71 Å) and 7 Zn at 2.69 to 3.13 Å", "Zn2": "5 Pt (1 at 2.62, 3 at 2.66 and 1 at 2.71 Å) and 7 Zn at 2.69 to 3.13 Å"}, "lowest_mixture_of_other_formulas": [{"formula": "Pt7Zn12", "space_group": "Pbam", "share_of_atoms": 0.704, "formation_energy_eV_per_atom": -0.542, "structure_is_from": "the Materials Project"}, {"formula": "PtZn3", "space_group": "I4/mmm", "share_of_atoms": 0.296, "formation_energy_eV_per_atom": -0.441, "structure_is_from": "the Materials Project"}], "energy_above_that_mixture_meV_per_atom": 13}, "notes_on_the_results": {"notes": ["Another structure of this formula, one from Alexandria in space group Cmcm, lies 13 meV per atom below the crystal. That structure has a formation energy of −0.512 eV per atom and 14.1 Å³ per atom, and is listed with 6 atoms in its primitive cell. On its own mesh of k-points, that structure's gap is zero in r²SCAN.", "No lower state came from starting with parallel spins."]}, "run_times": {"relaxation_and_ground_state": ["The learned potential PET-MAD, first guess at the structure, which DFT may not use (12 atoms): 18 s on 4 vCPUs (AMD EPYC).", "Our DFT code, r²SCAN single point, 5 runs (12 atoms): from 18 s (48 k-points, spin-polarised) to 60 s (480 k-points) on 4 vCPUs (Intel Xeon), summing to 3.4 min.", "Our DFT code, r²SCAN relaxation (12 atoms, 240 k-points, 7 steps): 12 s on 16 vCPUs (Intel Xeon).", "Our DFT code, r²SCAN single point with band energies (12 atoms, 252 k-points, bands at 240 k-points): 7 s on 16 vCPUs (AMD EPYC).", "Our DFT code, r²SCAN single point with density of states (12 atoms, 108 k-points, 864-point k-mesh for the density of states): 10 s on 16 vCPUs (Intel Xeon).", "Our DFT code, r²SCAN+SOC single point with density of states (12 atoms, 108 k-points, 864-point k-mesh for the density of states): 34 s on 16 vCPUs (Intel Xeon).", "Together these used 31 vCPU-minutes."]}}